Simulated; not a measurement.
{"series": "A free film of a compound in the phase rutile (P4₂/mnm) with (001) faces, 10 layers of cations thick, in a 2×2 cell, at its crystal's own lattice, with 8 × (H2O taken up) on each face of the cell", "what_changes": "the compound", "about": "These values are gathered from the members' own records, and the series may have further members that aren't given here. A pair of members is compared in the methods that have both. The methods disagree on it if two put it in opposite orders, each by more than any stated margin, and it's otherwise too close to tell if one is within that margin. Signs are counted likewise. A percentage is null where the mean size is within the margin. Agreement between methods doesn't show that they're right.", "quantities": [{"quantity": "the mean surface energy of its two faces, against free H2O at 0 K, in J/m²", "methods_and_checks": ["Single points, in VASP unless another code is named, on r²SCAN+rVV10 structures that the learned potential PET-MAD searched, at 0 K with static nuclei. One-shot HSE06 is HSE06's energy and levels on r²SCAN+rVV10's orbitals, without self-consistency. r²SCAN+rVV10's adsorption energies of water, with no vibrations, against 10 heats measured on oxides' powders: 39% off on average (our mark is 25%), and 10 are too large in size; the changes between them are 59% off (mark 50%), and 26 of 33 go the right way. This missed our marks. r²SCAN+rVV10's adsorption energies of water and ammonia, with no vibrations, against 6 from thermal desorption off single faces of TiO2 and MgO: 24% off on average (our mark is 25%), and 5 are too large in size; the changes between them are 40% off (mark 50%), and 6 of 6 go the right way. This met our marks. r²SCAN+rVV10's surface energies with water, against 7 measured on powders: 62% off on average (our mark is 25%), and 0 are too large in size; the changes between them are 92% off (mark 50%), and 13 of 17 go the right way. This missed our marks. A search with twice the effort, from another seed, found a lower form, by over 0.02 J/m², in 3 of 34 films with an ending or moved ions that keep their phase. The largest gain was 0.09 J/m², or 8% of their mean surface energy. The records give the forms so found, but a film with no such start may have missed as much."], "members": [{"member": "TiO2", "r²SCAN+rVV10": -0.311, "r²SCAN": -0.299, "PBEsol": -0.371, "LDA": -0.768, "one-shot HSE06": -0.141}, {"member": "GeO2", "r²SCAN+rVV10": -0.433, "r²SCAN": -0.413, "PBEsol": -0.561, "LDA": -1.083, "one-shot HSE06": -0.202}], "agreement": {"margin": 0.02, "all methods": {"on_each_member's_sign": {"agree": 2, "disagree": 0}, "on_each_pair's_order": {"agree": 1, "disagree": 0}}, "r²SCAN against r²SCAN+rVV10": {"on_each_member's_sign": {"agree": 2, "disagree": 0}, "on_each_pair's_order": {"agree": 1, "disagree": 0}, "mean_difference": 0.016, "mean_absolute_difference_as_percent_of_the_mean_size": 4.3, "mean_absolute_difference_in_changes_between_members_as_percent_of_their_mean_size": 6.6}, "PBEsol against r²SCAN+rVV10": {"on_each_member's_sign": {"agree": 2, "disagree": 0}, "on_each_pair's_order": {"agree": 1, "disagree": 0}, "mean_difference": -0.094, "mean_absolute_difference_as_percent_of_the_mean_size": 25.3, "mean_absolute_difference_in_changes_between_members_as_percent_of_their_mean_size": 55.7}, "LDA against r²SCAN+rVV10": {"on_each_member's_sign": {"agree": 2, "disagree": 0}, "on_each_pair's_order": {"agree": 1, "disagree": 0}, "mean_difference": -0.553, "mean_absolute_difference_as_percent_of_the_mean_size": 148.8, "mean_absolute_difference_in_changes_between_members_as_percent_of_their_mean_size": 158.2}, "one-shot HSE06 against r²SCAN+rVV10": {"on_each_member's_sign": {"agree": 2, "disagree": 0}, "on_each_pair's_order": {"agree": 1, "disagree": 0}, "mean_difference": 0.201, "mean_absolute_difference_as_percent_of_the_mean_size": 53.9, "mean_absolute_difference_in_changes_between_members_as_percent_of_their_mean_size": 50.0}}}, {"quantity": "the film's energy over the compound's usual crystal, against free H2O at 0 K, in meV per cation", "methods_and_checks": ["Single points, in VASP unless another code is named, on r²SCAN+rVV10 structures that the learned potential PET-MAD searched, at 0 K with static nuclei. One-shot HSE06 is HSE06's energy and levels on r²SCAN+rVV10's orbitals, without self-consistency. r²SCAN+rVV10's adsorption energies of water, with no vibrations, against 10 heats measured on oxides' powders: 39% off on average (our mark is 25%), and 10 are too large in size; the changes between them are 59% off (mark 50%), and 26 of 33 go the right way. This missed our marks. r²SCAN+rVV10's adsorption energies of water and ammonia, with no vibrations, against 6 from thermal desorption off single faces of TiO2 and MgO: 24% off on average (our mark is 25%), and 5 are too large in size; the changes between them are 40% off (mark 50%), and 6 of 6 go the right way. This met our marks. r²SCAN+rVV10's surface energies with water, against 7 measured on powders: 62% off on average (our mark is 25%), and 0 are too large in size; the changes between them are 92% off (mark 50%), and 13 of 17 go the right way. This missed our marks. A search with twice the effort, from another seed, found a lower form, by over 0.02 J/m², in 3 of 34 films with an ending or moved ions that keep their phase. The largest gain was 0.09 J/m², or 8% of their mean surface energy. The records give the forms so found, but a film with no such start may have missed as much."], "members": [{"member": "TiO2", "r²SCAN+rVV10": -81.5, "r²SCAN": -78.4, "PBEsol": -97.4, "LDA": -201.6, "one-shot HSE06": -37.1}, {"member": "GeO2", "r²SCAN+rVV10": -104.9, "r²SCAN": -99.9, "PBEsol": -135.9, "LDA": -262.2, "one-shot HSE06": -48.9}], "agreement": {"margin": 3.0, "all methods": {"on_each_member's_sign": {"agree": 2, "disagree": 0}, "on_each_pair's_order": {"agree": 1, "disagree": 0}}, "r²SCAN against r²SCAN+rVV10": {"on_each_member's_sign": {"agree": 2, "disagree": 0}, "on_each_pair's_order": {"agree": 1, "disagree": 0}, "mean_difference": 4.05, "mean_absolute_difference_as_percent_of_the_mean_size": 4.3, "mean_absolute_difference_in_changes_between_members_as_percent_of_their_mean_size": 8.1}, "PBEsol against r²SCAN+rVV10": {"on_each_member's_sign": {"agree": 2, "disagree": 0}, "on_each_pair's_order": {"agree": 1, "disagree": 0}, "mean_difference": -23.5, "mean_absolute_difference_as_percent_of_the_mean_size": 25.2, "mean_absolute_difference_in_changes_between_members_as_percent_of_their_mean_size": 64.5}, "LDA against r²SCAN+rVV10": {"on_each_member's_sign": {"agree": 2, "disagree": 0}, "on_each_pair's_order": {"agree": 1, "disagree": 0}, "mean_difference": -139.0, "mean_absolute_difference_as_percent_of_the_mean_size": 148.8, "mean_absolute_difference_in_changes_between_members_as_percent_of_their_mean_size": 159.0}, "one-shot HSE06 against r²SCAN+rVV10": {"on_each_member's_sign": {"agree": 2, "disagree": 0}, "on_each_pair's_order": {"agree": 1, "disagree": 0}, "mean_difference": 50.2, "mean_absolute_difference_as_percent_of_the_mean_size": 53.9, "mean_absolute_difference_in_changes_between_members_as_percent_of_their_mean_size": 49.6}}}, {"quantity": "the film's gap, in eV", "methods_and_checks": ["Single points, in VASP unless another code is named, on r²SCAN+rVV10 structures that the learned potential PET-MAD searched, at 0 K with static nuclei. One-shot HSE06 is HSE06's energy and levels on r²SCAN+rVV10's orbitals, without self-consistency. The crystals' ionisation energies in HSE06, one-shot or self-consistent, against 9 from photoemission on oxides and GaN: 7% off on average (our mark is 10%), and 3 are too large in size; the changes between them are 71% off (mark 50%), and 24 of 27 go the right way. This missed our marks. A search with twice the effort, from another seed, found a lower form, by over 0.02 J/m², in 3 of 34 films with an ending or moved ions that keep their phase. The largest gain was 0.09 J/m², or 8% of their mean surface energy. The records give the forms so found, but a film with no such start may have missed as much. With hydrogen on the faces, the levels depend on which of several nearly tied arrangements is lowest. In 33 of our first 94 watered films with several forms, those within 0.1 eV of each other differed by over 0.5 eV in the vacuum's step, and by up to 1.9 eV, or 30% of an ionisation energy. One-shot gaps are wider than self-consistent ones by 10% in TiO2, 32% in CeO2, and within 5% of them in our other compounds that had both."], "members": [{"member": "TiO2", "r²SCAN+rVV10": 2.42, "one-shot HSE06": 4.02}, {"member": "GeO2", "r²SCAN+rVV10": 2.88, "one-shot HSE06": 4.1}], "agreement": {"margin": 0.05, "one-shot HSE06 against r²SCAN+rVV10": {"on_each_member's_sign": {"agree": 2, "disagree": 0}, "on_each_pair's_order": {"agree": 1, "disagree": 0}, "mean_difference": 1.41, "mean_absolute_difference_as_percent_of_the_mean_size": 53.2, "mean_absolute_difference_in_changes_between_members_as_percent_of_their_mean_size": 82.6}}}, {"quantity": "the crystal's ionisation energy through the film's faces, as their mean, in eV", "methods_and_checks": ["Single points, in VASP unless another code is named, on r²SCAN+rVV10 structures that the learned potential PET-MAD searched, at 0 K with static nuclei. One-shot HSE06 is HSE06's energy and levels on r²SCAN+rVV10's orbitals, without self-consistency. The crystals' ionisation energies in HSE06, one-shot or self-consistent, against 9 from photoemission on oxides and GaN: 7% off on average (our mark is 10%), and 3 are too large in size; the changes between them are 71% off (mark 50%), and 24 of 27 go the right way. This missed our marks. A search with twice the effort, from another seed, found a lower form, by over 0.02 J/m², in 3 of 34 films with an ending or moved ions that keep their phase. The largest gain was 0.09 J/m², or 8% of their mean surface energy. The records give the forms so found, but a film with no such start may have missed as much. With hydrogen on the faces, the levels depend on which of several nearly tied arrangements is lowest. In 33 of our first 94 watered films with several forms, those within 0.1 eV of each other differed by over 0.5 eV in the vacuum's step, and by up to 1.9 eV, or 30% of an ionisation energy. One-shot gaps are wider than self-consistent ones by 10% in TiO2, 32% in CeO2, and within 5% of them in our other compounds that had both."], "members": [{"member": "TiO2", "r²SCAN+rVV10": 6.09, "one-shot HSE06": 6.77}, {"member": "GeO2", "r²SCAN+rVV10": 6.27, "one-shot HSE06": 7.17}], "agreement": {"margin": 0.05, "one-shot HSE06 against r²SCAN+rVV10": {"on_each_member's_sign": {"agree": 2, "disagree": 0}, "on_each_pair's_order": {"agree": 1, "disagree": 0}, "mean_difference": 0.79, "mean_absolute_difference_as_percent_of_the_mean_size": 12.8, "mean_absolute_difference_in_changes_between_members_as_percent_of_their_mean_size": 122.2}}}, {"quantity": "the energy of the change from the bare film, against free H2O at 0 K, in eV for each (H2O taken up)", "methods_and_checks": ["Single points, in VASP unless another code is named, on r²SCAN+rVV10 structures that the learned potential PET-MAD searched, at 0 K with static nuclei. One-shot HSE06 is HSE06's energy and levels on r²SCAN+rVV10's orbitals, without self-consistency. r²SCAN+rVV10's adsorption energies of water, with no vibrations, against 10 heats measured on oxides' powders: 39% off on average (our mark is 25%), and 10 are too large in size; the changes between them are 59% off (mark 50%), and 26 of 33 go the right way. This missed our marks. r²SCAN+rVV10's adsorption energies of water and ammonia, with no vibrations, against 6 from thermal desorption off single faces of TiO2 and MgO: 24% off on average (our mark is 25%), and 5 are too large in size; the changes between them are 40% off (mark 50%), and 6 of 6 go the right way. This met our marks. r²SCAN+rVV10's surface energies with water, against 7 measured on powders: 62% off on average (our mark is 25%), and 0 are too large in size; the changes between them are 92% off (mark 50%), and 13 of 17 go the right way. This missed our marks. A search with twice the effort, from another seed, found a lower form, by over 0.02 J/m², in 3 of 34 films with an ending or moved ions that keep their phase. The largest gain was 0.09 J/m², or 8% of their mean surface energy. The records give the forms so found, but a film with no such start may have missed as much."], "members": [{"member": "TiO2", "r²SCAN+rVV10": -1.298, "r²SCAN": -1.137, "PBEsol": -1.104, "LDA": -1.545, "one-shot HSE06": -0.955}, {"member": "GeO2", "r²SCAN+rVV10": -1.813, "r²SCAN": -1.643, "PBEsol": -1.644, "LDA": -2.17, "one-shot HSE06": -1.442}], "agreement": {"margin": 0.03, "all methods": {"on_each_member's_sign": {"agree": 2, "disagree": 0}, "on_each_pair's_order": {"agree": 1, "disagree": 0}}, "r²SCAN against r²SCAN+rVV10": {"on_each_member's_sign": {"agree": 2, "disagree": 0}, "on_each_pair's_order": {"agree": 1, "disagree": 0}, "mean_difference": 0.165, "mean_absolute_difference_as_percent_of_the_mean_size": 10.6, "mean_absolute_difference_in_changes_between_members_as_percent_of_their_mean_size": 1.7}, "PBEsol against r²SCAN+rVV10": {"on_each_member's_sign": {"agree": 2, "disagree": 0}, "on_each_pair's_order": {"agree": 1, "disagree": 0}, "mean_difference": 0.181, "mean_absolute_difference_as_percent_of_the_mean_size": 11.7, "mean_absolute_difference_in_changes_between_members_as_percent_of_their_mean_size": 4.9}, "LDA against r²SCAN+rVV10": {"on_each_member's_sign": {"agree": 2, "disagree": 0}, "on_each_pair's_order": {"agree": 1, "disagree": 0}, "mean_difference": -0.302, "mean_absolute_difference_as_percent_of_the_mean_size": 19.4, "mean_absolute_difference_in_changes_between_members_as_percent_of_their_mean_size": 21.4}, "one-shot HSE06 against r²SCAN+rVV10": {"on_each_member's_sign": {"agree": 2, "disagree": 0}, "on_each_pair's_order": {"agree": 1, "disagree": 0}, "mean_difference": 0.357, "mean_absolute_difference_as_percent_of_the_mean_size": 23.0, "mean_absolute_difference_in_changes_between_members_as_percent_of_their_mean_size": 5.4}}}, {"quantity": "the mean surface stress, in N/m", "methods_and_checks": ["Single points, in VASP unless another code is named, on r²SCAN+rVV10 structures that the learned potential PET-MAD searched, at 0 K with static nuclei. One-shot HSE06 is HSE06's energy and levels on r²SCAN+rVV10's orbitals, without self-consistency. It hasn't been checked against measurements. A search with twice the effort, from another seed, found a lower form, by over 0.02 J/m², in 3 of 34 films with an ending or moved ions that keep their phase. The largest gain was 0.09 J/m², or 8% of their mean surface energy. The records give the forms so found, but a film with no such start may have missed as much."], "members": [{"member": "TiO2", "r²SCAN+rVV10": -1.38}, {"member": "GeO2", "r²SCAN+rVV10": -1.77}]}]}